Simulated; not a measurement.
{"formula": "Hf3TiN4", "space_group": "R-3m", "property": "phonon spectrum", "method": {"name": "harmonic phonons by finite displacements in r²SCAN", "program": "The DFT code for the forces and phonopy 4.13 for the interpolation, with our own scripts for the force constants and sums", "known_error": "In our tests on crystals that r²SCAN makes metals without moments, the entropy at 298 K was typically 2% from the measured one and at worst 13% too low (13 crystals), the highest optical frequency at Γ, without any longitudinal shift, typically 4% and at worst 14% (14), and the zone's boundary wasn't tested."}, "notes": ["The force constants are from frozen waves at 8 distinct wavevectors, on a superlattice that is at least 12 Å across.", "The electrons are smeared by 0.15 eV, which weakens any anomaly that comes from the Fermi surface.", "The sums over the modes are given whether or not the crystal survives to each temperature, and leave out anharmonicity, thermal expansion and the electrons' part.", "The k-points can move a metal's low modes far: in our tests a denser mesh raised one by half in one metal, and made a large imaginary one real in another.", "An instability that the Fermi surface causes between the calculated wavevectors could be missed, as could a weak one to a uniform strain.", "The Debye temperature is that of a Debye spectrum with the same mean frequency, and can lie far from the usual one, which rests on the sound waves.", "The dispersion's lines are in the reciprocal axes of the conventional cell, and run from Γ up to the wave that doubles the primitive cell. A point with * is interpolated, which is least sure for the lowest branches, and can make a real mode imaginary.", "Wavevectors q are in the reciprocal axes of the conventional cell.", "The values leave out spin–orbit coupling."], "structure": {"cell": {"a": 3.161, "c": 30.784}, "sites": [["Hf", "3a", 0, 0, 0], ["Hf", "6c", 0, 0, 0.2471], ["Ti", "3b", 0, 0, 0.5], ["N", "6c", 0, 0, 0.1274], ["N", "6c", 0, 0, 0.3764]], "relaxed_in": "r²SCAN", "starting_structure": "a calculated one from the Alexandria database"}, "values": {"has_imaginary_modes": false, "highest_frequency_cm-1": 548, "optical_frequencies_at_gamma_cm-1": [94, 94, 108, 108, 147, 151, 171, 171, 234, 480, 497, 497, 504, 506, 506, 515, 532, 532, 533, 533, 533], "frequencies_at_zone_boundary_cm-1": {"q = (0, 0, 3/2)": [57, 57, 68, 68, 89, 105, 113, 113, 171, 174, 174, 249, 482, 498, 498, 509, 509, 512, 514, 527, 527, 537, 537, 539], "q = (1/2, 0, 1/2)": [111, 116, 126, 129, 143, 146, 151, 172, 173, 195, 208, 233, 472, 495, 502, 506, 508, 517, 518, 523, 527, 529, 534, 544], "q = (0, 1/2, 1)": [113, 118, 124, 128, 137, 144, 150, 166, 176, 195, 208, 234, 480, 481, 498, 502, 513, 515, 520, 526, 527, 530, 535, 544]}, "dispersion_cm-1": {"(ζ, 0, 0)": {"ζ = 0": [0, 0, 0, 94, 94, 108, 108, 147, 151, 171, 171, 234, 480, 497, 497, 504, 506, 506, 515, 532, 532, 533, 533, 533], "ζ = 3/8*": [110, 119, 122, 125, 139, 140, 148, 162, 169, 204, 210, 233, 472, 490, 495, 496, 504, 507, 515, 517, 523, 539, 540, 543], "ζ = 3/4": [99, 102, 107, 115, 123, 128, 137, 151, 154, 191, 223, 233, 469, 482, 487, 498, 503, 506, 508, 518, 536, 536, 541, 541], "ζ = 9/8*": [62, 67, 86, 87, 107, 113, 114, 134, 162, 178, 198, 241, 481, 492, 494, 498, 506, 511, 520, 523, 529, 530, 536, 538], "ζ = 3/2": [113, 118, 124, 128, 137, 144, 150, 166, 176, 195, 208, 234, 480, 481, 498, 502, 513, 515, 520, 526, 527, 530, 535, 544]}, "(ζ, ζ, 0)": {"ζ = 0": [0, 0, 0, 94, 94, 108, 108, 147, 151, 171, 171, 234, 480, 497, 497, 504, 506, 506, 515, 532, 532, 533, 533, 533], "ζ = 1/6*": [99, 108, 111, 113, 126, 140, 147, 147, 155, 205, 223, 231, 479, 481, 487, 492, 502, 506, 509, 522, 523, 526, 537, 540], "ζ = 1/4": [108, 118, 121, 132, 132, 145, 153, 162, 168, 208, 220, 228, 469, 480, 487, 494, 495, 507, 511, 525, 530, 530, 541, 543], "ζ = 1/3*": [112, 112, 134, 142, 145, 148, 154, 158, 167, 210, 213, 227, 467, 478, 486, 492, 497, 504, 517, 520, 527, 528, 546, 547], "ζ = 1/2": [113, 118, 124, 128, 137, 144, 150, 166, 176, 195, 208, 234, 480, 481, 498, 502, 513, 515, 520, 526, 527, 530, 535, 544]}, "(0, 0, ζ)": {"ζ = 0": [0, 0, 0, 94, 94, 108, 108, 147, 151, 171, 171, 234, 480, 497, 497, 504, 506, 506, 515, 532, 532, 533, 533, 533], "ζ = 3/8*": [17, 17, 27, 91, 91, 109, 109, 142, 154, 171, 171, 237, 480, 497, 497, 505, 506, 506, 515, 530, 530, 534, 534, 534], "ζ = 3/4*": [33, 33, 52, 84, 84, 111, 111, 131, 162, 172, 172, 243, 481, 497, 497, 507, 507, 507, 515, 529, 529, 536, 536, 536], "ζ = 9/8*": [48, 48, 75, 75, 75, 113, 113, 117, 169, 174, 174, 248, 482, 498, 498, 509, 509, 510, 514, 527, 527, 537, 537, 538], "ζ = 3/2": [57, 57, 68, 68, 89, 105, 113, 113, 171, 174, 174, 249, 482, 498, 498, 509, 509, 512, 514, 527, 527, 537, 537, 539]}}, "density_of_states": {"bin_width_cm-1": 40, "percent_of_modes": [0, 1, 12, 19, 7, 10, 0, 0, 0, 0, 0, 4, 26, 19]}, "mean_frequency_cm-1": 331, "mean_frequency_by_element_cm-1": {"Hf": 140, "Ti": 216, "N": 504}, "debye_temperature_of_the_mean_frequency_K": 636, "widest_gap_cm-1": 218, "branch_groups": [{"branches": 12, "range_cm-1": [0, 249], "kinetic_energy_percent": {"Hf": 74, "Ti": 24}}, {"branches": 12, "range_cm-1": [467, 548], "kinetic_energy_percent": {"N": 98}}], "zero_point_energy_meV_per_atom": 61.6, "vibrational_free_energy_meV_per_atom": {"50 K": 61, "100 K": 60, "200 K": 49, "298 K": 31, "600 K": -61, "1000 K": -239}, "vibrational_entropy_J_per_K_mol_atoms": {"50 K": 1.3, "100 K": 5.6, "200 K": 14.1, "298 K": 21.2, "600 K": 36.4, "1000 K": 48.6}, "isochoric_heat_capacity_J_per_K_mol_atoms": {"50 K": 3.6, "100 K": 8.9, "200 K": 15.7, "298 K": 19.6, "600 K": 23.3, "1000 K": 24.3}, "isochoric_specific_heat_at_298_K_J_per_g_K": 0.245, "mean_on_site_force_constant_N_per_m": {"Hf": 240, "Ti": 142, "N": 212}, "rms_displacement_along_one_axis_at_298_K_Å": {"Hf": 0.052, "Ti": 0.065, "N": 0.06}, "rms_displacement_along_one_axis_at_0_K_Å": {"Hf": 0.027, "Ti": 0.042, "N": 0.05}, "rms_displacement_by_axis_at_298_K_Å": {"Hf": {"c": 0.054, "perpendicular to c": 0.052}, "Ti": {"c": 0.061, "perpendicular to c": 0.067}, "N": {"c": 0.06, "perpendicular to c": 0.06}}}, "ground_state": {"method": "r²SCAN", "program": "dft", "energy_above_hull_meV_per_atom": 43, "magnetic_order": "none"}, "notes_on_the_results": {"notes": ["The zone's boundary is listed only where a wave doubles the cell. The softest mode there has 94% of its kinetic energy on Hf, and moves the atoms mostly perpendicular to c. Hf moves furthest."]}, "run_times": {"this_property": ["r²SCAN single point (8 atoms, 1,024 k-points): 22 s on 4 vCPUs (AMD EPYC).", "r²SCAN single point, 61 runs: from 18 s (8 atoms, 1,024 k-points) to 2.5 min (32 atoms, 256 k-points) on 16 vCPUs (AMD EPYC), summing to 87 min.", "phonopy, phonon spectrum and thermal properties from given force constants (8 atoms): 2 s on 4 vCPUs (AMD EPYC).", "phonopy, phonon density of states from given force constants (8 atoms): 2 s on 4 vCPUs (AMD EPYC).", "phonopy, phonon dispersion from given force constants (8 atoms): 2 s on 4 vCPUs (AMD EPYC).", "Together these used 23 vCPU-hours."]}}